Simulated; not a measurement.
{"formula": "Ga2V4O9", "space_group": "C2/c", "property": "lattice thermal conductivity", "of": {"temperature_K": 600}, "method": {"name": "the phonons' Boltzmann equation with three-phonon, four-phonon and isotope scattering but none by spins, and wave-like tunnelling between branches, on forces from r²SCAN+U", "program": "The DFT code, phono3py 4.13 and FourPhonon 1.3, with our own scripts for the force constants", "known_error": "Our test against measurement left out runs that failed such a check."}, "notes": ["The crystal is taken as perfectly ordered, and any mixing of its elements on one kind of site, as in a solid solution, would usually lower the conductivity, and greatly if their masses differ widely.", "The forces are those of the antiferromagnetic state that was calculated, at 0 K. Heat that the spins carry is left out, and so is their scattering of phonons. That scattering would lower the lattice's part, above all where the spins are disordered. In our test at 300 K, MnF₂, MnO and MnTe, and NiO and Fe₂O₃ with a U, came out at 0.7 to 1.4 times their measured conductivities, but Cr₂O₃ at 3.4 times.", "An element's sites are numbered in the order in which the structure lists them.", "Wavevectors q are in the reciprocal axes of the conventional cell.", "The remaining notes are on the crystal's structure and ground state.", "In our tests on oxides, the gap in r²SCAN with a U missed measured ones by 0.5 eV on average, and was about as often too wide as too narrow.", "r²SCAN+U can choose the wrong magnetic order, or give one to a crystal that really has none.", "With a U, an order of the d orbitals can distort a crystal far more than it really does."], "caution": "Some of these results are doubtful; see the notes after them.", "structure": {"cell": {"a": 8.75, "b": 5.021, "c": 13.68, "beta": 90.66}, "sites": [["Ga", "8f", 0.0005, 0.0048, 0.1468], ["V", "8f", 0.1652, 0.4918, 0.8135], ["V", "8f", 0.1646, 0.4995, 0.517], ["O", "4e", 0, 0.3004, 0.25], ["O", "8f", 0.0105, 0.3384, 0.9156], ["O", "8f", 0.1514, 0.1473, 0.7529], ["O", "8f", 0.1656, 0.2014, 0.4157], ["O", "8f", 0.179, 0.1506, 0.0842]], "relaxed_in": "r²SCAN+U (U = 1 eV on V)", "starting_structure": "a calculated one from the Alexandria database"}, "values": {"conductivity_W_per_m_K": null}, "ground_state": {"method": "r²SCAN+U", "program": "dft", "energy_above_hull_meV_per_atom": 34, "magnetic_order": "antiferromagnetic"}, "notes_on_the_results": {"notes": ["The conductivity isn't settled, since the fitted force constants miss the cubic forces by 30.1%, where the limit is 25%. That is a failure of the fit, which in a magnet or a metal can come of the electrons changing their state as the atoms move.", "The solution itself came to 4.36 W/(m K), as a mean over directions. That and the figures below may be far off, and count as no values. The force constants were fitted to the forces in 36 randomly displaced supercells, with Born charges found by perturbation theory with PBEsol+U, on the crystal as relaxed in that, with a U of 2.4 eV on V.", "By direction, the solution came to 4.28 W/(m K) along a, 4.23 along b and 4.58 along c.", "The heat capacity is 3.82 MJ/(m³ K). In displacements as large as classical thermal motion's, the cubic forces are 22% of the harmonic ones. The strongest bonds set that figure, which says little of a loosely held atom. Over all the modes, most of which carry little heat, the phonons' widths are on average 3.9% of their frequencies. Four-phonon collisions make 9% of the scattering of those that carry the heat.", "Half of the heat is carried by phonons below 84 cm⁻¹, and nine tenths below 227, in a spectrum that reaches 695. Half is carried by free paths of over 19 nm, in modes that hold 0.41% of the heat capacity. Half is carried by phonons that are faster than 4.0 km/s, and half by those that live longer than 3.5 ps. These medians follow whichever modes still carry the heat, so more scattering can raise them.", "By frequency, in steps of 50 cm⁻¹ from zero, the shares of the heat are 15, 50, 18, 6, 4 and 3%, with 5% above 300. By branch, counted from the lowest at each wavevector, the first 6 carry 14, 22, 24, 7, 10 and 3%, and the other 84 together 19%.", "These are the 8 modes with the largest shares of the heat on this mesh of 210 wavevectors, each with its number of equivalent wavevectors, its frequency, speed and lifetime, and their joint share: branch 3 at q = (0, 0, 1/3), ×2, 64 cm⁻¹, 7.4 km/s, 17 ps, 7.0%; branch 3 at q = (1/5, 0, 0), ×2, 61 cm⁻¹, 7.9 km/s, 12 ps, 4.9%; branch 3 at q = (0, 1/7, 0), ×2, 79 cm⁻¹, 8.1 km/s, 7.5 ps, 4.1%; branch 2 at q = (0, 1/7, 1/3), ×4, 51 cm⁻¹, 4.0 km/s, 15 ps, 3.2%; branch 5 at q = (0, 1/7, 1/3), ×4, 99 cm⁻¹, 7.5 km/s, 3.4 ps, 2.5%; branch 2 at q = (1/5, 0, 1/3), ×2, 46 cm⁻¹, 4.1 km/s, 25 ps, 2.5%; branch 3 at q = (1/5, 1/7, 0), ×4, 96 cm⁻¹, 7.5 km/s, 3.4 ps, 2.5%; branch 2 at q = (0, 1/7, 0), ×2, 40 cm⁻¹, 4.2 km/s, 13 ps, 1.9%. The modes nearest Γ also stand for the longer waves that the mesh misses, so their shares, and those of the lowest frequencies, depend on the mesh.", "It would be 8% higher without four-phonon scattering, the same with one isotope of each element, and the same by relaxation times. Tunnelling between modes gives 23% of it, or 1.0 W/(m K), which is left out of the shares of the heat above. Our own correction for the longest sound waves, which phono3py's mesh samples poorly, gives 14% of the conductivity. In grains of 100 nm, whose walls scatter every phonon, it is 3.55 W/(m K), or 81% as much. That includes 1.0 W/(m K) of tunnelling, which was calculated again with the walls' scattering added to the modes' widths. Of the heat in those grains, tunnelling aside, half is carried below 96 cm⁻¹ and nine tenths below 254, and the lowest three branches carry 52%. Tunnelling isn't calculated again for the mean values without four-phonon scattering and with one isotope of each element, but is held at 1.0 W/(m K).", "By the fitted force constants, the lowest optical mode at Γ is 94 cm⁻¹, moving the atoms mostly along a, with 45% of its kinetic energy on V (38% on V2), 32% on Ga and 24% on O; and the lowest mode of the waves that double the cell, at q = (0, 0, 1/2), is 48 cm⁻¹, with 42% of its kinetic energy on V (22% on V1 and 20% on V2), 29% on O and 28% on Ga. A mode can be low because its atoms are heavy, so these shares needn't show which atom is held most loosely.", "A separate calculation of its harmonic spectrum, by frozen waves, found no imaginary mode at its own wavevectors.", "The remaining notes are on the crystal's structure and ground state.", "The crystal's relaxation began in space group P-3c1 with 30 atoms in the primitive cell, and didn't keep that symmetry.", "Against the structure on which the magnetic orders were first compared, the lowest one's relaxation shifts atoms by up to 0.05 Å."]}, "run_times": {"this_property": ["Drawing of randomly displaced supercells: 7 s on 4 vCPUs (AMD EPYC).", "r²SCAN+U single point, 40 runs (spin-polarised): from 3.0 min (240 atoms, 2 k-points) to 30 min (300 atoms, 2×2×2 k-mesh) on 16 vCPUs (AMD EPYC), summing to 5.8 h.", "PBEsol+U single point, 3 runs (60 atoms, spin-polarised): from 15 s (16 k-points) to 40 s (60 k-points) on 16 vCPUs (AMD EPYC), summing to 72 s.", "PBEsol+U search for the lowest filling of the orbitals (60 atoms, 6 k-points, spin-polarised, light settings): 2.5 min on 16 vCPUs (AMD EPYC).", "PBEsol+U relaxation (60 atoms, 16 k-points, spin-polarised, 7 steps): 23 s on 16 vCPUs (AMD EPYC).", "PBEsol+U single point with band energies, 2 runs (60 atoms, 60 k-points, spin-polarised): 49 s (bands at 27 k-points) and 2.1 min (bands at 83 k-points) on 16 vCPUs (AMD EPYC).", "PBEsol+U DFPT permittivity and Born charges with their ground state (60 atoms, 36 k-points, further k-points of its own for the field's response, spin-polarised): 11 min on 16 vCPUs (AMD EPYC).", "phono3py and FourPhonon, phonon Boltzmann transport with three-phonon scattering and randomly sampled four-phonon processes, after a fit of force constants to given forces (30 atoms, 210 three-phonon q-points): 11 min on 16 vCPUs (AMD EPYC).", "Together these used 100 vCPU-hours."]}}